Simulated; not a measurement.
{"material": "amorphous Al₀.₅Zr₀.₅O₁.₅N₀.₁₇ on GaN", "family": "amorphous insulators on GaN and silicon carbide", "design": {"channel": "GaN", "host": "Zr", "guest": "Al", "share": 0.5, "nitrogen": 0.1}, "what": "one cell of amorphous Al₀.₅Zr₀.₅O₁.₅N₀.₁₇", "formula": "Al21Zr21N7O63", "method": "Quenched from the melt with the learned potential PET-MAD, which also gave the vibrations, and relaxed with its cell in r²SCAN (our DFT code). The gap with vibrations is from one snapshot, so its difference from the gap at rest is noisy. A gap is at Γ. It passes over one filled level for every 20 anions, and up to as many empty ones that are spread over fewer than ten atoms. The optical permittivity is from r²SCAN in VASP.", "check_against_measurements": {"summary": "Barriers for holes were compared with 18 photoemission values from three groups, mostly of simple oxides on GaN. A change of insulator within one group's values was 0.63 eV off, against 1.03 eV for predicting no change, but among the metal oxides alone it was hardly better than predicting no change. Barriers for electrons failed the same check (1.6 eV off, no better than no change), and oxynitrides, the interface's own dipole and the other properties are unchecked.", "properties": {"barrier for holes": {"bar": "missed, with an error in a change of 0.63 eV, where 0.5 was allowed and predicting no change gives 1.03", "least_change_taken_as_resolved": "0.65 eV"}}, "failed": {"barrier for electrons": "an error in a change of 1.63 eV, against a bar of 0.50 and 1.60 for predicting no change"}}, "known_limit": "Against 12 measured cases on GaN and SiC, ten of this method's conduction edges were within about 0.8 eV, as often high as low. MgO's was about 3 eV too low, and that of an oxide of Al and Ti 1.5 eV too high. So a change in the barrier for electrons between insulators was no better than predicting none.", "caveats": ["By our own rule, a cell is partly crystallised if its cations' strongest Bragg peak is over half a perfect crystal's. Glassy ones have 0.15 to 0.4 of it, and some lie between.", "The hybrid's gaps of these glasses can miss those of real films by about 2 eV either way. Silica's is 9.9 eV against a measured 8.9 (Afanas'ev and Stesmans, 2000), and MgO's barriers on GaN are 2.3 eV for holes and 0.1 for electrons, against a measured 1.2 and 2.8 (Supardan and colleagues, 2019)."], "quench_ps": 13.8, "partly_crystallised": false, "density_g_cm3": 4.299, "optical_permittivity_zz": 3.925, "gap_ev": {"r2scan": 3.561, "hse06": 4.488, "dielectric_dependent_pbe0": 5.285, "dielectric_dependent_pbe0_with_vibrations": 4.944}, "cations": {"Al": {"anions_around": 4.429, "median_bond_angstrom": 1.812}, "Zr": {"anions_around": 6.381, "median_bond_angstrom": 2.151}}, "largest_force_left_ev_angstrom": 0.039, "structure_from_learned_potential": {"lattice_angstrom": [[11.153, 0.0, 0.0], [0.0, 11.153, 0.0], [0.0, 0.0, 11.153]], "sites_fractional": [["Zr", 0.0894, 0.5192, 0.0403], ["Al", 0.515, 0.5956, 0.6343], ["O", 0.9315, 0.0229, 0.0857], ["Zr", 0.8994, 0.2836, 0.5796], ["N", 0.5145, 0.0333, 0.8095], ["O", 0.6258, 0.4857, 0.6733], ["Zr", 0.1637, 0.2232, 0.3954], ["Zr", 0.3503, 0.9162, 0.4565], ["Zr", 0.55, 0.4671, 0.1869], ["O", 0.8081, 0.9776, 0.831], ["Al", 0.279, 0.3754, 0.2014], ["O", 0.5356, 0.2568, 0.5679], ["O", 0.9913, 0.3016, 0.4283], ["O", 0.6209, 0.6336, 0.9542], ["O", 0.8216, 0.7735, 0.2186], ["O", 0.0843, 0.1135, 0.7956], ["O", 0.7584, 0.3978, 0.5167], ["O", 0.2276, 0.9197, 0.6768], ["O", 0.1014, 0.6676, 0.7006], ["Zr", 0.0264, 0.7343, 0.5396], ["O", 0.4797, 0.3254, 0.8114], ["O", 0.8077, 0.7895, 0.9811], ["O", 0.3783, 0.4736, 0.277], ["Zr", 0.5043, 0.7618, 0.8792], ["O", 0.0444, 0.8246, 0.1884], ["Zr", 0.9789, 0.0149, 0.9072], ["N", 0.8468, 0.599, 0.7678], ["O", 0.5819, 0.3752, 0.3657], ["O", 0.9724, 0.674, 0.3769], ["Zr", 0.0261, 0.4889, 0.3833], ["O", 0.2185, 0.5773, 0.4284], ["Al", 0.5949, 0.3972, 0.5316], ["Zr", 0.7612, 0.2946, 0.323], ["Al", 0.356, 0.3414, 0.9246], ["O", 0.1559, 0.3832, 0.2979], ["O", 0.9209, 0.1054, 0.6221], ["Al", 0.1674, 0.8178, 0.0862], ["Zr", 0.0836, 0.9511, 0.3345], ["O", 0.1359, 0.917, 0.9623], ["Al", 0.4904, 0.0957, 0.9589], ["Al", 0.9985, 0.5267, 0.7325], ["Zr", 0.4705, 0.2082, 0.3861], ["O", 0.9549, 0.3549, 0.7353], ["O", 0.8952, 0.1871, 0.9204], ["O", 0.1284, 0.2245, 0.5893], ["O", 0.6162, 0.6922, 0.5613], ["Al", 0.6768, 0.021, 0.7599], ["O", 0.4605, 0.026, 0.1065], ["N", 0.2086, 0.0464, 0.445], ["Zr", 0.2608, 0.1161, 0.118], ["Al", 0.2196, 0.6775, 0.2995], ["O", 0.6935, 0.9422, 0.1555], ["O", 0.8938, 0.9809, 0.3254], ["O", 0.642, 0.8158, 0.7697], ["Al", 0.9567, 0.6897, 0.2155], ["Al", 0.3764, 0.9713, 0.7312], ["O", 0.7847, 0.1707, 0.4577], ["Al", 0.7425, 0.2219, 0.9054], ["Zr", 0.1034, 0.0423, 0.622], ["N", 0.0119, 0.9205, 0.5104], ["Al", 0.5155, 0.1969, 0.7176], ["O", 0.3643, 0.1894, 0.9785], ["O", 0.6353, 0.1487, 0.0067], ["O", 0.2511, 0.9448, 0.171], ["N", 0.9701, 0.5268, 0.5611], ["O", 0.1485, 0.6933, 0.9764], ["O", 0.6087, 0.1727, 0.2689], ["O", 0.2413, 0.3262, 0.8028], ["Zr", 0.7915, 0.5835, 0.5997], ["O", 0.731, 0.377, 0.9149], ["Zr", 0.8386, 0.001, 0.4993], ["Al", 0.3339, 0.4718, 0.434], ["N", 0.9927, 0.3567, 0.0605], ["O", 0.4675, 0.0496, 0.4422], ["O", 0.2479, 0.4021, 0.0478], ["O", 0.4349, 0.8473, 0.3213], ["O", 0.9989, 0.864, 0.7859], ["Al", 0.2673, 0.2644, 0.6572], ["O", 0.8774, 0.4501, 0.2893], ["Al", 0.3988, 0.8613, 0.17], ["Al", 0.8501, 0.9293, 0.1828], ["O", 0.9145, 0.5851, 0.096], ["Al", 0.8618, 0.4356, 0.1271], ["N", 0.3259, 0.2242, 0.2555], ["Al", 0.6135, 0.0741, 0.1493], ["O", 0.2895, 0.734, 0.1665], ["O", 0.3571, 0.1346, 0.68], ["O", 0.8502, 0.7638, 0.5898], ["O", 0.5044, 0.8069, 0.0576], ["Zr", 0.0533, 0.2918, 0.8814], ["O", 0.7085, 0.3965, 0.1534], ["O", 0.0911, 0.1281, 0.2454], ["Zr", 0.8318, 0.78, 0.8095], ["O", 0.605, 0.6246, 0.2114], ["O", 0.0767, 0.4856, 0.866], ["O", 0.4583, 0.5057, 0.5229], ["O", 0.348, 0.8478, 0.848], ["Zr", 0.6804, 0.7494, 0.1047], ["O", 0.1132, 0.1621, 0.0196], ["O", 0.4552, 0.6207, 0.7755], ["Al", 0.9825, 0.1831, 0.1218], ["O", 0.4778, 0.4312, 0.014], ["O", 0.6836, 0.1836, 0.7585], ["Al", 0.6013, 0.8374, 0.6137], ["O", 0.1934, 0.8048, 0.3961], ["O", 0.8506, 0.2118, 0.2032], ["O", 0.4472, 0.8735, 0.614], ["Zr", 0.1666, 0.7932, 0.8228], ["O", 0.104, 0.5963, 0.2198], ["O", 0.3074, 0.3243, 0.4979], ["Zr", 0.5972, 0.4704, 0.8687], ["O", 0.6856, 0.9689, 0.6019]]}, "structure_after_r2scan": {"lattice_angstrom": [[11.154, -0.109, 0.284], [-0.109, 11.341, 0.068], [0.284, 0.068, 10.967]], "sites_fractional": [["Zr", 0.0975, 0.5207, 0.0353], ["Al", 0.5094, 0.5947, 0.6342], ["O", 0.9355, 0.0212, 0.0889], ["Zr", 0.8737, 0.2722, 0.5933], ["N", 0.5209, 0.0465, 0.8049], ["O", 0.6209, 0.4887, 0.667], ["Zr", 0.1603, 0.2246, 0.3998], ["Zr", 0.3464, 0.9221, 0.4637], ["Zr", 0.5577, 0.4693, 0.1836], ["O", 0.8024, 0.975, 0.833], ["Al", 0.2827, 0.3783, 0.199], ["O", 0.5346, 0.2591, 0.5656], ["O", 0.9919, 0.3057, 0.4518], ["O", 0.6097, 0.6263, 0.9667], ["O", 0.8222, 0.7752, 0.2148], ["O", 0.0844, 0.1123, 0.7961], ["O", 0.7544, 0.3923, 0.5138], ["O", 0.2342, 0.9223, 0.672], ["O", 0.0943, 0.6765, 0.7007], ["Zr", 0.0324, 0.731, 0.5327], ["O", 0.4881, 0.3257, 0.8097], ["O", 0.8084, 0.7805, 0.9761], ["O", 0.3814, 0.4744, 0.2729], ["Zr", 0.4931, 0.7476, 0.8892], ["O", 0.0492, 0.8191, 0.1904], ["Zr", 0.9737, 0.0135, 0.9064], ["N", 0.8315, 0.5972, 0.7699], ["O", 0.5793, 0.3762, 0.3622], ["O", 0.9622, 0.6659, 0.3762], ["Zr", 0.023, 0.4844, 0.3849], ["O", 0.2182, 0.5771, 0.4278], ["Al", 0.5907, 0.4006, 0.5277], ["Zr", 0.7574, 0.2888, 0.3254], ["Al", 0.3607, 0.3403, 0.9231], ["O", 0.1566, 0.3826, 0.3003], ["O", 0.9208, 0.1002, 0.622], ["Al", 0.1713, 0.8184, 0.0813], ["Zr", 0.0851, 0.9494, 0.3306], ["O", 0.128, 0.9129, 0.9578], ["Al", 0.494, 0.1, 0.9597], ["Al", 0.9868, 0.5245, 0.7339], ["Zr", 0.4639, 0.2127, 0.3852], ["O", 0.9507, 0.3532, 0.7345], ["O", 0.8965, 0.1848, 0.9233], ["O", 0.139, 0.2129, 0.5922], ["O", 0.6125, 0.6953, 0.5627], ["Al", 0.6827, 0.0307, 0.7581], ["O", 0.4631, 0.0273, 0.1084], ["N", 0.2062, 0.0455, 0.4388], ["Zr", 0.2572, 0.1205, 0.1201], ["Al", 0.2189, 0.678, 0.2971], ["O", 0.6929, 0.9439, 0.1595], ["O", 0.8953, 0.978, 0.326], ["O", 0.6315, 0.8066, 0.7787], ["Al", 0.955, 0.6895, 0.2148], ["Al", 0.3829, 0.9752, 0.7341], ["O", 0.7826, 0.1637, 0.46], ["Al", 0.749, 0.226, 0.9021], ["Zr", 0.1009, 0.0359, 0.6231], ["N", 0.0114, 0.9166, 0.5091], ["Al", 0.5151, 0.1984, 0.7158], ["O", 0.3678, 0.1904, 0.9786], ["O", 0.6393, 0.1495, 0.0035], ["O", 0.2476, 0.9479, 0.1644], ["N", 0.9687, 0.5372, 0.5641], ["O", 0.1596, 0.6938, 0.9721], ["O", 0.6065, 0.1748, 0.2674], ["O", 0.2462, 0.3243, 0.8032], ["Zr", 0.7895, 0.5875, 0.5972], ["O", 0.7338, 0.3769, 0.9064], ["Zr", 0.8409, 0.9957, 0.5015], ["Al", 0.3334, 0.4742, 0.4329], ["N", 0.9969, 0.3567, 0.0569], ["O", 0.461, 0.0557, 0.4438], ["O", 0.2517, 0.4066, 0.0442], ["O", 0.428, 0.8546, 0.3224], ["O", 0.9986, 0.8723, 0.7784], ["Al", 0.2715, 0.259, 0.6575], ["O", 0.8806, 0.4377, 0.2909], ["Al", 0.3979, 0.8713, 0.1694], ["Al", 0.8465, 0.9298, 0.1871], ["O", 0.9227, 0.5831, 0.0969], ["Al", 0.8679, 0.4353, 0.1277], ["N", 0.3253, 0.2284, 0.2533], ["Al", 0.6158, 0.0743, 0.1497], ["O", 0.292, 0.7416, 0.163], ["O", 0.3598, 0.1344, 0.6841], ["O", 0.8468, 0.7657, 0.5944], ["O", 0.5076, 0.8113, 0.0611], ["Zr", 0.055, 0.2934, 0.8781], ["O", 0.7145, 0.3956, 0.1508], ["O", 0.089, 0.1311, 0.2485], ["Zr", 0.8294, 0.7823, 0.7997], ["O", 0.6144, 0.6231, 0.2204], ["O", 0.0757, 0.4868, 0.8586], ["O", 0.4554, 0.5068, 0.5218], ["O", 0.3515, 0.853, 0.8507], ["Zr", 0.6782, 0.751, 0.1069], ["O", 0.1174, 0.1663, 0.0184], ["O", 0.4481, 0.6123, 0.7812], ["Al", 0.9848, 0.1829, 0.1228], ["O", 0.4821, 0.4232, 0.0158], ["O", 0.705, 0.1897, 0.7469], ["Al", 0.5984, 0.8352, 0.6217], ["O", 0.1851, 0.7993, 0.3994], ["O", 0.8499, 0.2065, 0.2047], ["O", 0.4498, 0.8783, 0.6152], ["Zr", 0.1655, 0.7988, 0.8168], ["O", 0.1083, 0.5934, 0.2186], ["O", 0.3102, 0.3248, 0.4951], ["Zr", 0.6046, 0.4717, 0.8659], ["O", 0.6863, 0.964, 0.6079]]}, "run_times": ["r²SCAN and HSE06 on the channel's crystal in our DFT code (4 atoms): 11 s on 16 vCPUs (Intel Xeon).", "melt, quench and vibrations of the glass with PET-MAD, 6 runs (112 atoms): 887 to 1,583 s each on 4 vCPUs (AMD EPYC, Intel Xeon).", "r²SCAN relaxation of the glass in our DFT code, 6 runs (112 atoms): 114 to 957 s each on 16 vCPUs (AMD EPYC).", "levels of the glass in our DFT code, once with HSE06 and twice with dielectric-dependent PBE0, 6 runs (112 atoms): 192 to 459 s each on 16 vCPUs (AMD EPYC, Intel Xeon).", "melt and quench of the insulator on the channel with PET-MAD, 10 runs (294 atoms): 659 to 1,315 s each on 16 vCPUs (AMD EPYC, Intel Xeon).", "r²SCAN relaxation of the stack in our DFT code, 10 runs (384 atoms): 292 to 704 s each on 16 vCPUs (AMD EPYC)."]}